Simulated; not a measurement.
{"formula": "InGaP2S8", "space_group": "P222", "property": "band gap under pressure", "method": {"name": "r²SCAN+rVV10, from cells of slightly less and more volume with the shape and atoms relaxed, at 0 K", "program": "dft", "known_error": "In our tests of r²SCAN on nine mostly stiff crystals without moments, the gap's dE/d ln V was on average 1.0 eV from the measured one and its dE/dP 7 meV per GPa, though a soft crystal's error per GPa can be many times that."}, "notes": ["Its molecules, chains or layers are only weakly bound to one another, so the modulus, and any slope per GPa, is rough.", "The remaining notes are on the crystal's structure and ground state.", "The gap in r²SCAN+rVV10 is typically 20 to 30% too narrow, by our tests."], "caution": "Some of these results are doubtful; see the notes after them.", "values": {"gap_slope_with_pressure_meV_per_GPa": 61.0, "gap_slope_with_log_volume_eV": -0.62, "least_direct_gap_slope_with_log_volume_eV": -0.62, "hydrostatic_bulk_modulus_GPa": 10.1}, "structure": {"cell": {"a": 5.743, "b": 6.104, "c": 9.228}, "sites": [["In", "1a", 0, 0, 0], ["Ga", "1g", 0, 0.5, 0.5], ["P", "1c", 0, 0.5, 0], ["P", "1h", 0.5, 0.5, 0.5], ["S", "4u", 0.2103, 0.2975, 0.1236], ["S", "4u", 0.278, 0.299, 0.6149]], "relaxed_in": "r²SCAN+rVV10", "starting_structure": "a calculated one, made by putting other elements into a structure from the Materials Project or the Crystallography Open Database and relaxing it with the learned potential PET-OMat"}, "ground_state": {"method": "r²SCAN+rVV10", "program": "dft", "energy_above_hull_meV_per_atom": 80, "band_gap_eV": 2.84, "magnetic_order": "none"}, "notes_on_the_results": {"notes": ["With 2% less and more volume (steps of 0.02 in ln V), and the shape and atoms relaxed, the pressure changes by +0.22 and −0.18 GPa, which is a bulk modulus of 10.1 GPa. Each 1% of volume changes a by 0.06%, b by 0.08% and c by 0.87%.", "The r²SCAN+rVV10 gap changes by +15 meV when squeezed and by −10 meV when stretched, so dE/d ln V is −0.62 eV and dE/dP is 61.0 meV per GPa.", "The gap stays direct, so the least direct gap has nearly the same slope.", "In this method a strain lowers the structure's energy, so it is mechanically unstable, and these results are for it with its symmetry kept.", "A slope of under 1 eV in the volume is within the method's error, so even its sign is unsure."]}, "run_times": {"this_property": ["r²SCAN+rVV10 relaxation in a fixed cell, 6 runs (12 atoms, 120 k-points): from 6 s (1 step) to 17 s (2 steps) on 16 vCPUs, summing to 70 s.", "r²SCAN+rVV10 single point with band energies, 3 runs (12 atoms, 36 k-points): from 12 s (bands at 47 k-points) to 24 s (bands at 74 k-points) on 16 vCPUs (Intel Xeon), summing to 50 s.", "Together these used 32 vCPU-minutes."]}}